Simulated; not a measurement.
{"formula": "CaMnIrP2", "space_group": "I-4m2", "property": "magnetic ground state among collinear orders", "method": {"name": "r²SCAN", "program": "dft", "known_error": "On metals of V to Ni other than oxides and halides in our tests, it told rightly whether a magnet has a net moment or is an antiferromagnet in 82 of 96, made strong magnets' net moments 14% too large on average, and gave moments to 13 of 22 that have no magnetic order. Its competing phases and elements may have used any of our builds. Put on one zero, their energies agreed within 0.13 meV per atom in nine of ten, but about one magnetic run in fifty ended in another state."}, "notes": ["The moments are spins alone, and a site's is that within a sphere whose radius is about 0.4 of its atom's shortest bond.", "The values with spin–orbit coupling rest on a further run, with no atom moved and the spins started along c. All the others leave it out.", "Plain r²SCAN's moments in the antiferromagnetic metals that we tested were about right where the measured ones are large, but 1 to 2 μB too high where those are about 2 μB or less. Plain r²SCAN also gives moments, small or large, to many metals that have no magnetic order."], "caution": "Some of these results are doubtful; see the notes after them.", "values": {"magnetic_order": "antiferromagnetic", "kind_of_order_is_decided_in_this_method": true, "net_moment_μB_per_formula_unit": 0.0, "site_moments_μB": {"Mn": [3.24, -3.24]}, "with_spin_orbit": {"sizes_of_spin_moments_μB": {"Mn": 3.22}}, "without_it_on_the_same_k_points": {"sizes_of_spin_moments_μB": {"Mn": 3.23}}, "list_of_orders": [{"order": "the ground state's order (spins opposed in all of the Mn–Mn pairs at 4.03 Å and 1/3 at 5.69 Å)", "energy_meV_per_magnetic_atom": -140}, {"order": "spins opposed in half of the Mn–Mn pairs at 4.03 Å and 2/3 at 5.69 Å", "energy_meV_per_magnetic_atom": -118}, {"order": "parallel spins", "energy_meV_per_magnetic_atom": 0}, {"order": "spins opposed in none of the Mn–Mn pairs at 4.03 Å and 2/3 at 5.69 Å", "energy_meV_per_magnetic_atom": 39}]}, "structure": {"cell": {"a": 4.026, "c": 9.843}, "sites": [["Ca", "2a", 0, 0, 0], ["Mn", "2c", 0, 0.5, 0.25], ["Ir", "2d", 0, 0.5, 0.75], ["P", "4e", 0, 0, 0.38]], "relaxed_in": "r²SCAN", "starting_structure": "a calculated one from the Alexandria database"}, "ground_state": {"method": "r²SCAN", "program": "dft", "energy_above_hull_meV_per_atom": 122}, "notes_on_the_results": {"notes": ["By their coarse meshes of k-points, the list's energies can be several meV off.", "Spins are opposed in all of the Mn–Mn pairs at 4.03 Å and in 1/3 at 5.69 Å. The spins form alternating (110) layers, 2.8 Å apart.", "This is the lowest state found from 16 collinear starts. The list's distances and energies, per Mn, are from rougher runs with fewer k-points, on one structure close to the final one. With the two compared states relaxed and with the full k-points, this state lies 128 meV per Mn below parallel spins."]}}